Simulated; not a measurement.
{"formula": "FeNi", "space_group": "C2/m", "property": "band gap", "method": {"name": "HSE06, without phonons or spin–orbit coupling", "program": "dft", "known_error": "In our tests HSE06 closed several narrow gaps, of up to 0.3 eV, and an optical one of 0.75 eV. A zero can also be false where the real crystal has a lower symmetry."}, "notes": ["The remaining notes are on the crystal's structure and ground state.", "r²SCAN puts the magnetic metals Cr, Fe and Co too low in energy beside many of their compounds, so one that has been made can seem unstable, most of all where that element is among its competing phases.", "r²SCAN can give a metal moments that are too large, or that the real one lacks, and can choose the wrong order."], "caution": "The crystal's structure or ground state is in some doubt; see the notes after the results.", "values": {"band_gap_eV": 0.0}, "structure": {"cell": {"a": 4.221, "b": 2.603, "c": 8.366, "beta": 102.53}, "sites": [["Fe", "4i", 0.2053, 0, 0.3712], ["Ni", "4i", 0.2748, 0, 0.876]], "relaxed_in": "r²SCAN", "starting_structure": "a calculated one from the Alexandria database"}, "ground_state": {"method": "r²SCAN", "program": "dft", "energy_above_hull_meV_per_atom": 91, "band_gap_eV": 0.0, "magnetic_order": "ferromagnetic"}, "notes_on_the_results": {"notes": ["Neither spin has a gap at the Fermi level in HSE06.", "The remaining notes are on the crystal's structure and ground state.", "The crystal lies 91 meV per atom above another structure of this formula, a measured one (COD 9010017) in space group P4/mmm."]}, "run_times": {"this_property": ["HSE06 single point with band energies (4 atoms, 363 k-points, bands at 13 k-points, spin-polarised): 4.0 min on 16 vCPUs (Intel Xeon).", "HSE06 single point (4 atoms, 363 k-points, spin-polarised): 1.8 min on 16 vCPUs (Intel Xeon).", "Together these used 94 vCPU-minutes."]}}